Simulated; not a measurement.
{"formula": "DyPdZn", "space_group": "P-62m", "property": "surface energy and work function", "of": {"face": "(1 1 -2 1)", "terminations": ["PdZn, with Dy at 0.50 Å beneath it as cut", "2 Pd, with 2 Dy at 0.25 Å beneath it as cut"]}, "method": {"name": "r²SCAN on a slab", "program": "our DFT code", "known_error": "In our r²SCAN tests, work functions were 0.2 eV too low on average and up to 0.7 (37 faces of 16 crystals), and five elements' mean surface energies within 21% of measurement; compounds' are untested."}, "notes": ["The surface stress is rough: in our test on one face of a metal, it went from 0.8 to 1.9 N/m with the mesh and the thickness.", "The cut breaks 13.6 Dy–Zn (3.14 to 3.20 Å), 10.6 Dy–Pd (2.91 to 2.93 Å), 7.6 Pd–Zn (2.63 to 2.76 Å) and 3.0 Zn–Zn (3.13 Å) bonds per nm², for the two new faces together.", "The slab's two sides differ, so its energy and stress are their means, and any pair of numbers is in the order of the terminations.", "The slab is bare and stoichiometric. A learned potential (PET-OMat) chose its cut and starting positions, from which r²SCAN relaxed it, with its middle held. A reconstruction may have been missed, and no other thickness was tried.", "The remaining notes are on the crystal's structure and ground state.", "A real form can lie above another if it is made at high pressure or temperature. DFT can also misrank two forms, as r²SCAN puts rutile above anatase, and hcp Co above bcc.", "Dy is calculated as trivalent, with its 4f electrons held in the core, so their moment and levels are left out. Its PAW file is pslibrary's, regenerated with an added f projector that was set by agreement with VASP."], "caution": "The crystal's structure or ground state is in some doubt; see the notes after the results.", "structure": {"cell": {"a": 7.238, "c": 3.823}, "sites": [["Dy", "3f", 0.4054, 0, 0], ["Pd", "1a", 0, 0, 0], ["Pd", "2d", "1/3", "2/3", 0.5], ["Zn", "3g", 0.7502, 0, 0.5]], "relaxed_in": "r²SCAN", "starting_structure": "a calculated one from the Materials Project", "slab": {"atoms": 36, "thickness_A": 10.5, "surface_cell": {"a": 8.19, "b": 8.19, "gamma": 99.9}}}, "values": {"mean_surface_energy_J_per_m2": 1.19, "work_function_eV": [3.77, 3.42], "mean_tensile_surface_stress_averaged_over_directions_N_per_m": 0.8, "outer_atoms_move_out_from_slab_middle_A": [{"Pd": -0.12, "Zn": -0.15}, {"Pd": -0.15}]}, "ground_state": {"method": "r²SCAN", "program": "our DFT code", "energy_above_hull_meV_per_atom": 12, "magnetic_order_without_4f_moments": "none"}, "notes_on_the_results": {"notes": ["The remaining notes are on the crystal's structure and ground state.", "The crystal lies 12 meV per atom above another structure of this formula, one built by analogy with a form of YPdZn, in space group Pnma."]}, "run_times": {"this_property": ["The learned potential PET-OMat, first guess at the structure, which DFT may not use (9 atoms): 14 s on 4 vCPUs (AMD EPYC).", "The learned potential PET-OMat, screening and relaxations of candidate slabs, 3 runs (at most 112 atoms): from 27 s (1 face) to 5.1 min (10 faces) on 16 vCPUs (AMD EPYC), summing to 6.4 min.", "Our DFT code, r²SCAN relaxation in a fixed cell, 4 runs (cell with vacuum): from 27 s (27 atoms, 25 k-points, 5 steps) to 83 s (36 atoms, 30 k-points, 4 steps) on 16 vCPUs (AMD EPYC), summing to 3.0 min.", "Our DFT code, r²SCAN single point, 5 runs: from 31 s (27 atoms, 64 k-points, cell with vacuum) to 95 s (36 atoms, 60 k-points, cell with vacuum) on 16 vCPUs (AMD EPYC), summing to 4.9 min.", "Our DFT code, r²SCAN single point, 3 runs (9 atoms): from 37 s (1,088 k-points) to 2.4 min (1,225 k-points) on 4 vCPUs (AMD EPYC), summing to 5.3 min.", "Together these used 4.2 vCPU-hours.", "These runs were for 4 cuts of its faces together."]}}